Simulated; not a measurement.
{"formula": "Sc3Zr4Al", "space_group": "Immm", "property": "electric field gradients and quadrupole couplings", "method": {"name": "r²SCAN", "program": "dft", "known_error": "In our tests on 74 crystals, 83 quadrupole couplings of various elements lay typically 10% from the measured ones, and within 25% four times in five, though small ones can be far off."}, "notes": ["The gradients are for atoms at rest. Vzz is the tensor's principal value of largest size. A coupling is the size of eQVzz/h, for the isotope's tabulated quadrupole moment Q (Stone, IAEA, INDC(NDS)-0833, 2021). A site's number counts its element's sites in the structure's order."], "caution": "Some of these results are doubtful; see the notes after them.", "values": {"sites": {"Sc1": {"Vzz_1e21_V_per_m2": 2.92, "asymmetry": 0.89, "isotope": "45Sc", "quadrupole_coupling_size_MHz": 15.5, "highest_NQR_line_MHz": 3.04}, "Sc2": {"Vzz_1e21_V_per_m2": -1.39, "asymmetry": 0.89, "isotope": "45Sc", "quadrupole_coupling_size_MHz": 7.38, "highest_NQR_line_MHz": 1.45}, "Zr1": {"Vzz_1e21_V_per_m2": 7.16, "asymmetry": 0.24, "isotope": "91Zr", "quadrupole_coupling_size_MHz": 30.5, "highest_NQR_line_MHz": 9.04}, "Zr2": {"Vzz_1e21_V_per_m2": 9.64, "asymmetry": 0.82, "isotope": "91Zr", "quadrupole_coupling_size_MHz": 41.0, "highest_NQR_line_MHz": 11.2}, "Al": {"Vzz_1e21_V_per_m2": -1.32, "asymmetry": 0.39, "Vzz_axis": "along c", "isotope": "27Al", "quadrupole_coupling_size_MHz": 4.68, "highest_NQR_line_MHz": 1.36}}}, "structure": {"cell": {"a": 3.388, "b": 5.007, "c": 21.564}, "sites": [["Sc", "2a", 0, 0, 0], ["Sc", "4j", 0.5, 0, 0.138], ["Zr", "4i", 0, 0, 0.2668], ["Zr", "4j", 0.5, 0, 0.394], ["Al", "2c", 0.5, 0.5, 0]], "relaxed_in": "r²SCAN", "starting_structure": "a calculated one from the Alexandria database"}, "ground_state": {"method": "r²SCAN", "program": "dft", "energy_above_hull_meV_per_atom": 67, "magnetic_order": "none"}, "notes_on_the_results": {"notes": ["By Löwdin's projections, Al's p orbital along the axis of Vzz holds 0.94 electrons, and the two across it 0.86 each on average. These counts move charge from anions to cations, so they compare only between sites with like neighbours, and to about 0.03 electron. In our tests an imbalance of under 0.2 electron followed the gradient poorly.", "At Sc1, Sc2, Zr1 and Zr2, a coarser mesh of k-points may change the gradient by up to a quarter, or by 0.04 × 10²¹ V/m² where it is small.", "Where the asymmetry is near 1, Vzz's sign and axis say little."]}, "run_times": {"this_property": ["r²SCAN single point with electric field gradients, 2 runs (8 atoms): 14 s (2,352 k-points) and 14 s (1,280 k-points) on 16 vCPUs (AMD EPYC).", "r²SCAN single point (8 atoms, 512 k-points): 27 s on 4 vCPUs (AMD EPYC).", "Together these used 9.3 vCPU-minutes."]}}